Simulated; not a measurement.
{"material": "amorphous Si₄₆S₄₀Te₁₄", "nominal_atomic_percent": {"S": 40.0, "Si": 46.0, "Te": 14.0}, "how_its_cells_were_made": "A learned potential (a NEP) cooled 6 melts of about 100 atoms (starting temperature 1200 K) at 0.7 K/ps, under 0.3 GPa, and another, PET-MAD, annealed them. VASP, in r²SCAN+rVV10 without spin, then relaxed each glass's atoms and volume at 0 K. The melts were cooled under a load, which was chosen to bring six trial glasses near their measured densities. So fast a quench leaves more disorder than a real glass has, and the composition may really crystallise or unmix.", "cell": "Number 3 of 6. One cell's values scatter about the glass's.", "atoms_in_the_cell": {"S": 40, "Si": 46, "Te": 14}, "structure": {"method": "A learned potential's quench, last relaxed in r²SCAN+rVV10 by our DFT code.", "cubic_cell_side_angstrom": 14.325, "positions_angstrom": {"S": [[4.02, 3.05, 12.82], [9.83, 7.37, 14.12], [1.41, 3.8, 4.35], [8.67, 10.55, 5.8], [4.46, 9.67, 14.32], [7.13, 4.0, 4.12], [6.69, 8.22, 8.54], [9.23, 1.13, 11.31], [6.45, 7.52, 12.54], [7.96, 13.13, 13.81], [4.78, 3.76, 6.59], [11.07, 11.61, 3.31], [5.25, 7.52, 2.97], [7.9, 1.81, 6.79], [12.62, 8.62, 12.29], [5.17, 10.83, 7.15], [0.46, 3.41, 13.08], [1.25, 11.26, 11.05], [6.51, 13.34, 5.45], [9.76, 4.61, 11.62], [1.51, 1.79, 8.03], [13.54, 4.63, 1.66], [3.3, 13.42, 7.64], [11.63, 6.68, 9.39], [9.7, 9.1, 10.97], [9.81, 0.03, 4.59], [9.06, 8.8, 2.93], [4.67, 10.01, 10.99], [12.38, 8.26, 1.98], [12.43, 3.02, 4.73], [11.8, 9.14, 5.37], [13.41, 4.76, 7.34], [3.34, 0.78, 4.1], [2.51, 6.96, 5.43], [13.76, 6.49, 4.46], [3.91, 3.25, 2.01], [5.95, 10.74, 3.42], [0.9, 6.81, 12.03], [10.51, 10.51, 0.02], [0.2, 14.32, 12.1]], "Si": [[2.02, 2.49, 9.97], [2.95, 6.68, 12.66], [11.71, 8.59, 10.36], [6.99, 1.99, 3.32], [11.16, 2.34, 14.16], [7.52, 11.77, 4.43], [7.81, 4.24, 12.47], [1.61, 13.39, 10.74], [4.39, 5.28, 8.06], [6.28, 5.7, 11.36], [1.19, 6.4, 9.94], [5.25, 9.03, 4.52], [4.53, 8.48, 12.53], [9.29, 12.79, 3.18], [2.12, 8.28, 8.96], [10.61, 8.93, 12.89], [13.94, 3.32, 3.3], [2.79, 4.68, 9.71], [0.18, 2.06, 11.41], [10.42, 8.78, 1.28], [9.13, 13.86, 1.13], [3.95, 1.74, 11.08], [10.65, 2.65, 11.88], [8.23, 1.68, 1.35], [7.36, 1.97, 11.98], [6.93, 3.64, 6.23], [3.83, 8.34, 1.55], [2.86, 9.0, 4.85], [5.39, 8.69, 6.89], [10.15, 10.02, 4.36], [0.12, 8.82, 7.89], [13.56, 6.59, 8.47], [9.79, 3.4, 1.5], [2.82, 10.27, 9.96], [13.42, 2.95, 0.31], [3.24, 11.33, 7.88], [2.37, 2.38, 3.12], [4.84, 1.4, 2.66], [12.47, 5.07, 5.43], [3.53, 7.34, 7.27], [7.82, 0.65, 5.02], [6.42, 6.1, 8.99], [6.88, 0.69, 13.98], [1.35, 14.0, 8.43], [11.99, 7.55, 3.95], [4.08, 4.89, 11.66]], "Te": [[12.43, 2.56, 10.09], [0.23, 1.2, 2.02], [6.05, 2.15, 9.8], [1.29, 10.62, 6.19], [8.32, 5.01, 7.8], [12.75, 10.37, 8.92], [13.72, 13.27, 7.24], [4.77, 14.11, 0.78], [3.97, 13.62, 11.61], [10.24, 5.91, 4.63], [2.85, 6.2, 0.76], [2.0, 9.69, 2.63], [7.69, 4.78, 0.58], [11.51, 14.21, 0.4]]}}, "density": {"method": "The volume that VASP's r²SCAN+rVV10 gave after the learned potential's quench.", "known_error": "It was about 4% under the measured density in 32 chalcogenide glasses and films.", "g_per_cm3": 2.46}, "thermal_conductivity": {"method": "Calculated by the harmonic theory of Allen and Feldman, in r²SCAN+rVV10 without spin, by our plane-wave PAW DFT code. That relaxed the cell's atoms again at its volume, to 0.003 eV/Å, and found its force constants by perturbation theory, at 300 eV and Γ. They were interpolated to 4×4×4 wavevectors, with the long-ranged forces of the Born charges. A mode's diffusivity sums its couplings to the others by the heat flux, and we gave that sum's delta function a Gaussian's standard deviation of 0.74 meV, which is four spacings of the lower half of the modes. The modes have Bose–Einstein statistics, and the structure is frozen at every temperature. Anharmonicity, the long free paths of sound waves, any electrons' heat and a film's interfaces are left out.", "known_error": "It usually reads low, and it failed its check on changes. For about 35 chalcogenide glasses and films at room temperature, it gave a median of about 0.75 of the measured value, and 0.6 to 1.15 for eight in ten. Most bulk selenides read about 0.7, as did Ge₂Sb₂Te₅, the best-measured film, while one laboratory's films and two Te-rich glasses mostly read high. It followed the changes among bulk Ge–Ga–Se glasses, but among like tellurides it did worse than assuming none. Other temperatures are unchecked, and many such glasses soften or crystallise below 600 K.", "cautions": ["Some of these results are doubtful; see the notes after them."], "at_300_k_w_per_m_k": 0.207, "along_x_y_and_z_at_300_k_w_per_m_k": [0.17, 0.203, 0.248], "by_temperature_w_per_m_k": {"100 K": 0.152, "150 K": 0.176, "200 K": 0.191, "250 K": 0.201, "300 K": 0.207, "400 K": 0.214, "500 K": 0.218, "600 K": 0.22}, "notes_on_the_results": {"cautions": ["In this cell, some interpolated modes away from Γ are imaginary, and are left out."]}}, "dielectric_response": {"method": "Perturbation theory in r²SCAN+rVV10 by our DFT code, on one shifted k-point, with the ions' part from the harmonic modes at Γ. One soft mode can dominate that part in a cell.", "known_error": "These weren't checked against measurements, and defect levels in a quenched cell's gap can inflate them. In 99 chalcogenide cells the electronic constant was a median 6% above that of a method in VASP, and the static one 9%.", "electronic_dielectric_constant": 5.39, "static_dielectric_constant": 8.17, "mean_born_charges_e": {"S": -1.44, "Si": 1.5, "Te": -0.82}}, "run_times": ["r²SCAN+rVV10 relaxation, perturbation theory with a field and Allen–Feldman sums in our DFT code (100 atoms): 606 s on 16 vCPUs (AMD EPYC)."]}